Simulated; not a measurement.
{"formula": "Ti3CoAu", "space_group": "Cmcm", "property": "magnetic moments under pressure", "method": {"name": "r²SCAN, from cells of slightly less and more volume with the shape and atoms relaxed, at 0 K", "program": "dft", "known_error": "In our tests of r²SCAN on three strongly magnetic metals, the net moment's fall with pressure was within 12% of the measured one in two of them, but three times too small in YFe₂, and in 29 crystals whose d ln m/d ln V was 1 or more, another meta-GGA found no magnetic order in half, and typically differed by a factor of two in the rest."}, "notes": ["The values leave out spin–orbit coupling.", "The remaining notes are on the crystal's structure and ground state.", "r²SCAN puts the magnetic metals Cr, Fe and Co too low in energy beside many of their compounds, so one that has been made can seem unstable, most of all where that element is among its competing phases.", "r²SCAN can give a metal moments that are too large, or that the real one lacks, and can choose the wrong order."], "structure": {"cell": {"a": 4.157, "b": 18.216, "c": 4.1}, "sites": [["Ti", "4c", 0, 0.0513, 0.25], ["Ti", "4c", 0, 0.6661, 0.25], ["Ti", "4c", 0, 0.8352, 0.25], ["Co", "4c", 0, 0.2444, 0.25], ["Au", "4c", 0, 0.4433, 0.25]], "relaxed_in": "r²SCAN", "starting_structure": "a calculated one from the Alexandria database"}, "values": {"log_moment_slope_with_log_volume": 1.98, "hydrostatic_bulk_modulus_GPa": 138}, "ground_state": {"method": "r²SCAN", "program": "dft", "energy_above_hull_meV_per_atom": 92, "magnetic_order": "ferrimagnetic"}, "notes_on_the_results": {"notes": ["With 2% less and more volume (steps of 0.02 in ln V), and the shape and atoms relaxed, in the same magnetic order, the pressure changes by +2.86 and −2.65 GPa, which is a bulk modulus of 138 GPa. Each 1% of volume changes a by 0.34%, b by 0.28% and c by 0.38%.", "The integral of the spin density's size, which is 0.85 μB per atom, changes by −4.14% when squeezed and by +3.79% when stretched, so d ln m/d ln V is 1.98. The net moment changes by −0.060 and +0.052 μB per formula unit."]}, "run_times": {"this_property": ["r²SCAN relaxation in a fixed cell, 6 runs (10 atoms, 540 k-points, spin-polarised): from 27 s (2 steps) to 65 s (4 steps) on 16 vCPUs, summing to 5.0 min."]}}